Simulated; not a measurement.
{"formula": "Dy2CdS4", "space_group": "Fd-3m", "property": "surface energy and band edges", "of": {"face": "(1 1 0)", "termination": "half a plane of Dy, with S at 0.11 Å beneath it as cut"}, "method": {"name": "r²SCAN+rVV10 on a slab, with HSE06 for the band edges that are marked so", "program": "our DFT code", "known_error": "In our tests on ten faces, ionisation energies were on average 0.4 eV off in HSE06 and 0.8 in r²SCAN, and up to 1.1 and 1.7 too low (MgO), and seven faces' affinities 0.3 and 0.4 eV off on average, and up to 0.9 and 1.2; the surface energy is untested."}, "notes": ["The band edges are the crystal's own, and leave out the face's states in the gap.", "The cut leaves half of one plane on each side, and a face that ends in a whole plane can have very different values.", "The cut breaks 6.8 Dy–S (2.72 Å) and 4.5 Cd–S (2.55 Å) bonds per nm², for the two new faces together.", "The band edges leave out the 4f levels of Dy, which may really lie in the gap and set the ionisation energy or the affinity.", "The slab is bare and stoichiometric. A learned potential (PET-OMat) chose its cut and starting positions, from which r²SCAN+rVV10 relaxed it, with its middle held. A reconstruction may have been missed.", "The remaining notes are on the crystal's structure and ground state.", "Dy is calculated as trivalent, with its 4f electrons held in the core, so their moment and levels are left out. Its PAW file is pslibrary's, regenerated with an added f projector that was set by agreement with VASP.", "The gap in r²SCAN+rVV10 is typically 20 to 30% too narrow, by our tests."], "caution": "Some of these results are doubtful; see the notes after them.", "values": {"surface_energy_J_per_m2": 1.09, "ionisation_energy_eV": 5.58, "electron_affinity_eV": 4.11, "ionisation_energy_hse06_eV": 5.93, "electron_affinity_hse06_eV": 3.91, "gap_at_face_eV": 0.8, "filled_surface_states_above_valence_top_eV": 0.67, "tensile_surface_stress_averaged_over_directions_N_per_m": 0.2, "outer_atoms_move_out_from_slab_middle_A": {"Dy": -0.16}}, "structure": {"origin_choice": 2, "cell": {"a": 11.189}, "sites": [["Dy", "16c", 0, 0, 0], ["Cd", "8b", 0.375, 0.375, 0.375], ["S", "32e", 0.2433, 0.2433, 0.2433]], "relaxed_in": "r²SCAN+rVV10", "starting_structure": "a calculated one from the Materials Project", "slab": {"atoms": 70, "thickness_A": 19.8, "surface_cell": {"a": 7.91, "b": 11.19, "gamma": 90.0}}}, "ground_state": {"method": "r²SCAN+rVV10", "program": "our DFT code", "energy_above_hull_meV_per_atom": 16, "magnetic_order_without_4f_moments": "none"}, "notes_on_the_results": {"notes": ["Relaxing moves Cd atoms by up to 1.1 Å, so the values are of a face that has rearranged, and may no longer end as it was cut.", "Another cut of this face, which the learned potential puts about as low or lower, wasn't calculated to the end or failed a check."]}, "run_times": {"this_property": ["The learned potential PET-OMat, first guess at the structure, which DFT may not use (14 atoms): 11 s on 4 vCPUs (AMD EPYC).", "The learned potential PET-OMat, screening and relaxations of candidate slabs, 3 runs (at most 128 atoms): from 90 s (1 face) to 5.5 min (8 faces) on 16 vCPUs (AMD EPYC), summing to 8.6 min.", "Our DFT code, r²SCAN+rVV10 single point, 17 runs: from 15 s (56 atoms, 2 k-points, cell with vacuum) to 6.2 min (70 atoms, 35 k-points, cell with vacuum) on 16 vCPUs (AMD EPYC), summing to 23 min.", "Our DFT code, r²SCAN+rVV10 single point, 3 runs: from 17 s (14 atoms, 42 k-points) to 30 s (28 atoms, 24 k-points) on 4 vCPUs (AMD EPYC), summing to 77 s.", "Our DFT code, r²SCAN+rVV10 relaxation in a fixed cell, 6 runs (6 k-points, cell with vacuum): from 49 s (42 atoms, 6 steps) to 3.9 min (84 atoms, 13 steps) on 16 vCPUs (AMD EPYC), summing to 9.9 min.", "Our DFT code, r²SCAN+rVV10 single point with band energies, 3 runs (6 k-points, bands at 14 k-points, cell with vacuum): from 90 s (70 atoms) to 2.7 min (84 atoms) on 16 vCPUs (AMD EPYC), summing to 6.0 min.", "Our DFT code, r²SCAN+rVV10 single point with band energies, 2 runs (14 atoms, bands at 1 k-point): 9 s (4×4×4 k-mesh) and 10 s (3×3×3 k-mesh) on 4 vCPUs (AMD EPYC).", "Our DFT code, HSE06 single point, 4 runs: from 39 s (14 atoms, 4×4×4 k-mesh) to 19 min (42 atoms, 4 k-points, cell with vacuum) on 16 vCPUs (AMD EPYC), summing to 51 min.", "Together these used 26 vCPU-hours.", "These runs were for 5 cuts of its faces together."]}}